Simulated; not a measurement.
{"formula": "C13H14FNO6", "space_group": "P-1", "property": "spin–orbit splittings at the band edges", "method": {"name": "r²SCAN with spin–orbit coupling", "program": "dft", "known_error": "In our tests on 11 semiconductors with no atom heavier than tellurium, r²SCAN's split-off energies were typically 5% under the measured ones (in Carrier and Wei, arXiv:cond-mat/0403409), while its gaps are usually too narrow, and its spin splittings have had only one test against measurement (Sakano et al., arXiv:1205.3005)."}, "notes": ["The bands, and so the gap, were made self-consistent with spin–orbit coupling, with no atom moved.", "The crystal has an inversion, which with time reversal keeps every level twofold, so no band's spins are split.", "Coordinates of k are in the reciprocal axes of the conventional cell.", "The remaining notes are on the crystal's structure and ground state.", "In a crystal of molecules, the gap in r²SCAN+rVV10 was typically 35 to 45% narrower than by G₀W₀ in our tests."], "structure": {"cell": {"a": 7.325, "b": 7.876, "c": 12.393, "alpha": 90.14, "beta": 75.78, "gamma": 67.83}, "sites": [["C", "2i", 0.0318, 0.3131, 0.3895], ["C", "2i", 0.0329, 0.1842, 0.7053], ["C", "2i", 0.1766, 0.6682, 0.2317], ["C", "2i", 0.2049, 0.4909, 0.2915], ["C", "2i", 0.186, 0.6661, 0.5643], ["C", "2i", 0.2063, 0.6318, 0.1075], ["C", "2i", 0.226, 0.4617, 0.0626], ["C", "2i", 0.2222, 0.761, 0.0314], ["C", "2i", 0.2511, 0.4245, 0.949], ["C", "2i", 0.2522, 0.7235, 0.9173], ["C", "2i", 0.2619, 0.5559, 0.8763], ["C", "2i", 0.3858, 0.0589, 0.6944], ["C", "2i", 0.468, 0.1568, 0.6025], ["H", "2i", 0.1064, 0.3157, 0.4553], ["H", "2i", 0.1233, 0.1874, 0.3326], ["H", "2i", 0.1863, 0.7764, 0.5117], ["H", "2i", 0.2197, 0.3544, 0.1162], ["H", "2i", 0.2561, 0.6775, 0.6307], ["H", "2i", 0.2603, 0.2921, 0.9183], ["H", "2i", 0.2661, 0.8269, 0.8625], ["H", "2i", 0.2779, 0.5341, 0.5135], ["H", "2i", 0.2814, 0.5272, 0.788], ["H", "2i", 0.3715, 0.9279, 0.4372], ["H", "2i", 0.3874, 0.9291, 0.6627], ["H", "2i", 0.3846, 0.1796, 0.5386], ["H", "2i", 0.4688, 0.0335, 0.7586], ["H", "2i", 0.459, 0.2887, 0.6356], ["O", "2i", 0.0291, 0.4707, 0.3261], ["O", "2i", 0.0573, 0.1001, 0.6182], ["O", "2i", 0.1134, 1.0123, 0.1632], ["O", "2i", 0.1761, 0.1751, 0.7555], ["O", "2i", 0.2891, 1.022, -0.0028], ["O", "2i", 0.3665, 0.3907, 0.3054], ["N", "2i", 0.2085, 0.9435, 0.0668], ["F", "2i", 0.325, 0.7245, 0.2495]], "relaxed_in": "r²SCAN+rVV10", "starting_structure": "a measured one from the Crystallography Open Database"}, "values": {"r²SCAN_gap_without_the_coupling_eV": 2.67, "r²SCAN_gap_with_the_coupling_eV": 2.67, "valence_top_at": "near k = (0, 0.5, −0.42)", "conduction_bottom_at": "near k = (0.06, 0.29, 0.08)", "valence_spin_splitting_meV": 0, "valence_spin_splitting_coefficient_α_eV_Å": 0, "conduction_spin_splitting_meV": 0, "conduction_spin_splitting_coefficient_α_eV_Å": 0}, "ground_state": {"method": "r²SCAN+rVV10", "program": "dft", "energy_above_hull_meV_per_atom": 338, "magnetic_order": "none"}, "notes_on_the_results": {"notes": ["Without the coupling, neither edge is a threefold level that lies clear of the other bands, so no split-off energy is given.", "The remaining notes are on the crystal's structure and ground state.", "Its volume ends 6% smaller than in the measured structure from which it began. The calculation leaves out thermal and zero-point expansion."]}, "run_times": {"this_property": ["r²SCAN single point, 2 runs (70 atoms): 5 s (18 k-points) and 13 s (75 k-points) on 16 vCPUs (AMD EPYC).", "r²SCAN single point with band energies, 2 runs (70 atoms, 18 k-points): 25 s (bands at 38 k-points) and 33 s (bands at 96 k-points) on 16 vCPUs (Intel Xeon).", "r²SCAN+SOC single point with band energies (70 atoms, 18 k-points, with a search for the band edges over many further k-points): 57 s on 16 vCPUs (Intel Xeon).", "Together these used 35 vCPU-minutes."]}}